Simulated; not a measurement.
{"formula": "Sc2HfRu2", "space_group": "Cmmm", "property": "plasma frequency and Fermi velocity", "method": {"name": "r²SCAN", "program": "The DFT code and BoltzTraP2 26.3.1", "known_error": "In our tests on 28 metals, its plasma frequencies missed the measured ones by 13% in the median and were mostly too high, most of all in the magnets Fe and FeSn, at 1.7 and 2.6 times the measured."}, "notes": ["BoltzTraP2 interpolated the bands from 378 irreducible k-points. The sums over the Fermi surface are at 300 K, without spin–orbit coupling. The plasma frequency is Drude's, unscreened. All electrons are taken to have one mean free path λ, which isn't calculated. Correlations that make electrons heavier are left out."], "values": {"plasma_frequency_eV": 3.94, "rms_fermi_velocity_1e5_m_per_s": 5.41, "resistivity_times_mean_free_path_1e-16_ohm_m2": 18.1, "lowest_plasma_frequency_eV": 3.33, "highest_plasma_frequency_eV": 4.71, "resistivity_times_mean_free_path_along_best_axis_1e-16_ohm_m2": 12.5, "resistivity_times_mean_free_path_along_worst_axis_1e-16_ohm_m2": 25.0}, "structure": {"cell": {"a": 3.196, "b": 19.278, "c": 3.172}, "sites": [["Sc", "4i", 0, 0.166, 0], ["Hf", "2a", 0, 0, 0], ["Ru", "4j", 0, 0.415, 0.5]], "relaxed_in": "r²SCAN", "starting_structure": "a calculated one from the Alexandria database"}, "ground_state": {"method": "r²SCAN", "program": "dft", "energy_above_hull_meV_per_atom": 77, "magnetic_order": "none"}, "notes_on_the_results": {"notes": ["The plasma frequency is 4.71 eV along b, 3.64 along a and 3.33 along c, with a root mean square of 3.94. On their own k-mesh, these sums have 0.40 states per eV and atom at the Fermi level.", "The resistivity times λ is 12.5 × 10⁻¹⁶ Ω m² along b, 21.8 along a and 25.0 along c, with a harmonic mean of 18.1."]}, "run_times": {"this_property": ["r²SCAN single point with band energies, 3 runs (5 atoms, 528 k-points): from 21 s (bands at 320 k-points) to 30 s (bands at 144 k-points) on 4 vCPUs (Intel Xeon), summing to 73 s.", "BoltzTraP2, band interpolation and Boltzmann transport, 2 runs (5 atoms, 4 bands): 5 s (144 irreducible k-points) and 5 s (378 irreducible k-points) on 4 vCPUs (AMD EPYC).", "Together these used 5.5 vCPU-minutes."]}}